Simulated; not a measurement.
{"formula": "Cu2HgO4", "space_group": "I4_1/amd", "property": "surface energy and band edges", "of": {"face": "(0 0 1)", "termination": "half a plane of Hg, with 2 O at 1.29 Å beneath it as cut"}, "method": {"name": "r²SCAN on a slab, with HSE06 for the band edges that are marked so", "program": "dft", "known_error": "In our tests on ten faces, ionisation energies were on average 0.4 eV off in HSE06 and 0.8 in r²SCAN, and up to 1.1 and 1.7 too low (MgO), and seven faces' affinities 0.3 and 0.4 eV off on average, and up to 0.9 and 1.2; the surface energy is untested."}, "notes": ["The band edges are the crystal's own, and leave out the face's states in the gap.", "The cut leaves half of one plane on each side, and a face that ends in a whole plane can have very different values.", "The cut breaks 6.7 Hg–O (2.24 Å) bonds per nm², for the two new faces together.", "The slab is bare and stoichiometric. A learned potential (PET-OMat) chose its cut and starting positions, from which r²SCAN relaxed it, with its middle held. A reconstruction may have been missed.", "The values leave out spin–orbit coupling.", "The remaining notes are on the crystal's structure and ground state.", "r²SCAN binds monovalent Cu in oxides too weakly against divalent Cu and the metal, by about 0.1 eV for each Cu atom in our test against measurement. So it makes Cu₂O unstable against CuO and Cu, though the real one is stable.", "In our tests on oxides and fluorides of Cu or Ag that is beyond divalent, the gap in r²SCAN was typically 45 to 65% narrower than HSE06's, which may itself be too wide."], "structure": {"origin_choice": 2, "cell": {"a": 5.452, "c": 11.724}, "sites": [["Cu", "8c", 0, 0, 0], ["Hg", "4b", 0, 0.25, 0.375], ["O", "16h", 0, 0.0283, 0.7651]], "relaxed_in": "r²SCAN", "starting_structure": "a guess, made by putting other elements into another crystal's structure, and relaxing or resizing it with learned potentials", "slab": {"atoms": 84, "thickness_A": 17.6, "surface_cell": {"a": 7.71, "b": 7.71, "gamma": 90.0}}}, "values": {"surface_energy_J_per_m2": 0.7, "ionisation_energy_eV": 5.85, "electron_affinity_eV": 5.17, "ionisation_energy_hse06_eV": 6.69, "electron_affinity_hse06_eV": 4.59, "gap_at_face_eV": 0.28, "filled_surface_states_above_valence_top_eV": 0.19, "empty_surface_states_below_conduction_bottom_eV": 0.21, "tensile_surface_stress_averaged_over_directions_N_per_m": -0.3, "outer_atoms_move_out_from_slab_middle_A": {"Hg": -0.61}}, "ground_state": {"method": "r²SCAN", "program": "dft", "energy_above_hull_meV_per_atom": 40, "magnetic_order": "none"}, "notes_on_the_results": {"notes": ["The remaining notes are on the crystal's structure and ground state.", "Another structure of this formula, one built by analogy with a form of Cu₂CdO₄, in space group I4_1/a, lies 40 meV per atom below the crystal."]}, "run_times": {"this_property": ["The learned potential PET-OMat, first guess at the structure, which DFT may not use (14 atoms): 8 s on 4 vCPUs (AMD EPYC).", "The learned potential PET-OMat, screening and relaxations of candidate slabs, 3 runs (at most 128 atoms): from 1.9 min (1 face) to 10 min (12 faces) on 16 vCPUs (AMD EPYC), summing to 14 min.", "r²SCAN single point, 25 runs: from 16 s (28 atoms, 96 k-points) to 15 min (168 atoms, 30 k-points, cell with vacuum) on 16 vCPUs (AMD EPYC), summing to 97 min.", "r²SCAN single point (14 atoms, 192 k-points): 30 s on 4 vCPUs (AMD EPYC).", "r²SCAN relaxation in a fixed cell, 13 runs (cell with vacuum): from 49 s (56 atoms, 9 k-points, 6 steps) to 17 min (168 atoms, 16 k-points, 10 steps) on 16 vCPUs (AMD EPYC), summing to 62 min.", "r²SCAN single point with band energies, 2 runs (cell with vacuum): 2.1 min (84 atoms, 16 k-points, bands at 16 k-points) and 5.4 min (168 atoms, 9 k-points, bands at 14 k-points) on 16 vCPUs (AMD EPYC).", "r²SCAN single point with band energies, 2 runs (14 atoms, bands at 1 k-point): 7 s (75 k-points) and 9 s (147 k-points) on 4 vCPUs (AMD EPYC).", "HSE06 single point with band energies (14 atoms, 75 k-points, bands at 3 k-points): 20 s on 16 vCPUs (AMD EPYC).", "HSE06 single point, 3 runs (cell with vacuum): from 3.3 min (56 atoms, 9 k-points) to 14 min (70 atoms, 8 k-points) on 16 vCPUs (AMD EPYC), summing to 29 min.", "Together these used 56 vCPU-hours.", "These runs were for 6 cuts of its faces together."]}}